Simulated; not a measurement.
{"formula": "AgV2O6", "space_group": "P-1", "property": "relaxed structure and formation energy", "method": {"name": "r²SCAN", "program": "dft", "known_error": "On oxides and halides in our tests, it missed measured formation enthalpies by 0.07 eV per atom and volumes by 1% on average. Its competing phases and elements may have used any of our builds. Put on one zero, their energies agreed within 0.13 meV per atom in nine of ten, but about one magnetic run in fifty ended in another state."}, "notes": ["A learned potential took the relaxation's first steps, and DFT finished it. No distortion of lower symmetry was looked for, except any that an order of spins or orbitals brings, so the crystal may be unstable against one.", "The hull is built from a list of measured and predicted phases of these elements, in the same method. Most of those were relaxed by a learned potential and then loosely by DFT, which in a few left the potential's cell as it was.", "In our tests the cohesive energies of 22 transition metals missed by 0.4 eV per atom on average, and a compound carries its elements' errors in proportion.", "A label such as O1 counts that element's sites, in the structure's order.", "The formation energy is relative to fcc Ag, bcc V and O₂ molecules.", "Our list of phases has no other structure of this formula, so none was compared.", "Its gap is called direct or indirect in the zone of the magnetic cell, which is twice as large as the crystal's primitive cell and folds its bands.", "r²SCAN can choose the wrong magnetic order, or give one to a crystal that really has none."], "caution": "Some of these results are doubtful; see the notes after them.", "structure": {"cell": {"a": 3.588, "b": 4.985, "c": 6.677, "alpha": 69.18, "beta": 87.1, "gamma": 69.72}, "sites": [["Ag", "1a", 0, 0, 0], ["V", "2i", 0.1712, 0.6275, 0.6398], ["O", "2i", 0.0142, 0.9533, 0.6991], ["O", "2i", 0.3109, 0.3908, 0.4337], ["O", "2i", 0.2815, 0.3469, 0.8779]], "relaxed_in": "r²SCAN", "before_relaxation": {"source": "a calculated one, made by putting other elements into a structure from the Materials Project or the Crystallography Open Database and relaxing it with the learned potential PET-OMat", "space_group": "P-1", "cell": {"a": 3.696, "b": 5.253, "c": 7.078, "alpha": 79.35, "beta": 86.98, "gamma": 74.1}, "sites": [["Ag", "1a", 0, 0, 0], ["V", "2i", 0.2183, 0.535, 0.6742], ["O", "2i", 0.0912, 0.8389, 0.742], ["O", "2i", 0.2631, 0.4935, 0.3968], ["O", "2i", 0.2956, 0.288, 0.8726]]}}, "values": {"formation_energy_eV_per_atom": -1.986, "energy_above_hull_meV_per_atom": 17, "cohesive_energy_eV_per_atom": 5.24, "band_gap_eV": 0.36, "gap_is_direct": false, "least_direct_gap_eV": 0.61, "density_g_per_cm3": 4.87, "volume_Å3_per_atom": 11.59, "magnetic_order": "antiferromagnetic", "kind_of_order_is_decided_in_this_method": true, "net_moment_μB_per_formula_unit": 0.0, "dimensions_of_bonding": 3, "is_polar": false, "nearest_neighbours_Å": {"V–O": 1.66, "Ag–O": 2.1}, "neighbours": {"Ag": "6 O (2 at 2.10, 2 at 2.19 and 2 at 2.53 Å) [AgO₆ octahedron, uneven bonds, angles 81 to 99°]", "V": "6 O (5 at 1.66 to 2.05 and 1 at 2.40 Å) [VO₆ octahedron, uneven bonds, angles 74 to 104°]", "O1": "2 V at 1.71 and 2.40 Å and 1 Ag at 2.10 Å", "O2": "3 V (1 at 1.86, 1 at 1.88 and 1 at 2.05 Å)", "O3": "1 V at 1.66 Å and 2 Ag at 2.19 and 2.53 Å"}, "shortest_distances_of_other_pairs_Å": {"V–V": 3.1, "Ag–V": 3.43, "Ag–Ag": 3.59}, "lowest_mixture_of_other_formulas": [{"formula": "AgV3O8", "space_group": "P2_1/m", "share_of_atoms": 0.667, "formation_energy_eV_per_atom": -2.23, "structure_is_from": "the Materials Project"}, {"formula": "AgVO3", "space_group": "Cm", "share_of_atoms": 0.278, "formation_energy_eV_per_atom": -1.854, "structure_is_from": "the Materials Project"}, {"formula": "O2", "space_group": "C2/m", "share_of_atoms": 0.056, "formation_energy_eV_per_atom": -0.028, "structure_is_from": "the Materials Project"}], "energy_above_that_mixture_meV_per_atom": 17}, "notes_on_the_results": {"notes": ["The crystal's relaxation moved far from the starting structure.", "Through its 6 O, Ag shares edges with 2 Ag, and corners with 8 V. Through its 6 O, V shares edges with 3 V, and corners with 4 Ag and 2 V (V–O–V 147°).", "Without a U, the gap in r²SCAN of a compound with moments on an open d shell can be several times too narrow."]}, "run_times": {"relaxation_and_ground_state": ["r²SCAN single point, 12 runs: from 8 s (9 atoms, 192 k-points, light settings) to 75 s (9 atoms, 960 k-points, spin-polarised) on 4 vCPUs, summing to 3.9 min.", "r²SCAN single point, 8 runs (spin-polarised): from 5 s (18 atoms, 96 k-points, light settings) to 58 s (9 atoms, 960 k-points) on 16 vCPUs, summing to 2.2 min.", "r²SCAN single point (18 atoms, 96 k-points, spin-polarised, light settings): 3 s on one H100 GPU.", "r²SCAN relaxation (9 atoms, 140 k-points, spin-polarised, 16 steps): 55 s on 4 vCPUs (Intel Xeon 6975P-C).", "r²SCAN relaxation, 3 runs (spin-polarised): from 51 s (18 atoms, 240 k-points, 7 steps) to 61 s (18 atoms, 84 k-points, 17 steps) on 16 vCPUs, summing to 2.8 min.", "r²SCAN single point with band energies, 2 runs (18 atoms, 480 k-points, spin-polarised): 33 s (bands at 30 k-points) and 37 s (bands at 323 k-points) on 16 vCPUs.", "r²SCAN single point with band energies (18 atoms, 480 k-points, bands at 84 k-points, spin-polarised): 4 s on one H100 GPU.", "Together these used 2.0 vCPU-hours and 7 s of an H100."]}}